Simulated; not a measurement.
{"formula": "LiInSn", "space_group": "F-43m", "property": "vacancy", "of": {"defect": "Li vacancy", "charge": 0}, "method": {"name": "r²SCAN supercell, relaxed in a fixed cell", "program": "dft", "known_error": "In 25 pure metals the vacancy's energy was 0.3 eV from the measured one on average and up to 1.1 eV off; no alloy or metallic compound was checked, and of magnetic compounds only two oxides, whose O vacancies were 0.3 and 0.9 eV too high."}, "notes": ["It is in a supercell of 48 atoms that repeats every 11.6 Å.", "Its cell was run without spin, so no moment was looked for. The defect shifts the Fermi level of so small a cell, so the energy can lie 0.5 eV above a lone defect's.", "In the compound the chemical potential of Li is at most its element's, and wherever it is lower, the vacancy costs less by as much.", "The values leave out spin–orbit coupling.", "The remaining notes are on the crystal's structure and ground state.", "A real form can lie above another if it is made at high pressure or temperature. DFT can also misrank two forms, as r²SCAN puts rutile above anatase, and hcp Co above bcc."], "caution": "Some of these results are doubtful; see the notes after them.", "values": {"formation_energy_with_its_atom_put_in_its_element_eV": 0.45, "the_same_with_no_atom_moved_eV": 0.56, "element_as": "bcc Li (space group Im-3m)", "change_of_net_moment_muB": null}, "structure": {"cell": {"a": 6.713}, "sites": [["Li", "4a", 0, 0, 0], ["In", "4c", 0.25, 0.25, 0.25], ["Sn", "4b", 0.5, 0.5, 0.5]], "relaxed_in": "r²SCAN", "starting_structure": "a measured one from the Crystallography Open Database"}, "ground_state": {"method": "r²SCAN", "program": "dft", "energy_above_hull_meV_per_atom": 36, "magnetic_order": "none"}, "notes_on_the_results": {"notes": ["The energy with no atom moved is rough, since it adds the gain by relaxing as found on the relaxation's coarser k-points.", "Relaxing moves the nearest atoms: 4 In by 0.15 Å inwards; 6 Sn by 0.03 Å outwards.", "The final run's finer k-points raised the vacancy's energy by 0.21 eV, which is included. A learned potential (PET-OMat) gave DFT its first guess, and found no other low minimum by pushing the atoms around this vacancy.", "The remaining notes are on the crystal's structure and ground state.", "The crystal lies 36 meV per atom above another structure of this formula, one from the Materials Project in space group F-43m too but with its atoms arranged differently.", "The ground state's bands, in r²SCAN, touch or overlap only slightly, and that functional can close a real gap."]}, "run_times": {"this_property": ["The learned potential PET-OMat, relaxations of a supercell with a vacancy (47 atoms, 1 defect position): 34 s on 16 vCPUs (AMD EPYC).", "r²SCAN relaxation in a fixed cell, 2 runs (3×3×3 k-mesh): 11 s (47 atoms, 4 steps) and 21 s (48 atoms, 3 steps) on 16 vCPUs.", "r²SCAN single point, 2 runs (3 atoms): 6 s (2,000 k-points) and 8 s (432 k-points) on 4 vCPUs (Intel Xeon).", "r²SCAN single point, 2 runs (47 atoms): 15 s (3×3×3 k-mesh) and 31 s (5×5×5 k-mesh) on 16 vCPUs (Intel Xeon).", "Together these used 31 vCPU-minutes.", "Its runs, timed or not, include those on the perfect crystal, but not any shared ones behind its element's energy."]}}